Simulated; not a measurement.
{"formula": "CsB9H14", "space_group": "P-1", "property": "Seebeck coefficient against doping and temperature", "of": {"carriers": "holes"}, "method": {"name": "Boltzmann equation at a constant relaxation time, on HSE06's bands with spin–orbit coupling, as our own script fitted them to its levels and r²SCAN's", "program": "The DFT code and BoltzTraP2 26.3.1", "known_error": "In our only tests with gaps over 1 eV in r²SCAN, on three oxides and TiCoSb, whose gaps reach 2.2 eV, it fell short of all 14 measured coefficients, typically by a third. Our checks add no k-points between the lines that a note describes, so a value can occasionally be off by several times what they show, above all where many bands cross near an edge, as in a supercell."}, "notes": ["Each mass is that of one parabolic band with as many holes and the same conductivity or Seebeck coefficient.", "While one sign of carrier conducts, the coefficient depends on how the relaxation time changes with energy, and not on its length. The second set of values has scattering in proportion to the density of states, which in doped crystals missed measurements by more, nearly always falling short, and sometimes had the wrong sign.", "The highest power factor is sought among the dopings of 10¹⁷ to 10²¹ per cm³ that give the coefficient the carriers' own sign, and leave the Fermi level within 0.5 eV of the gap.", "Doping only moves the Fermi level in the static crystal's bands, which is crude at 10²¹ per cm³. Phonon drag and polarons are left out, and whether the crystal can be so doped or so heated isn't calculated.", "The remaining notes are on the crystal's structure and ground state.", "The gap in r²SCAN is typically 20 to 30% too narrow, by our tests."], "caution": "Some of these results are doubtful; see the notes after them.", "values": {"net_doping_per_cm3": [1e+18, 1e+19, 1e+20, 1e+21], "seebeck_coefficient_microvolt_per_K": {"300 K": [742, 544, 346, 147], "600 K": [771, 572, 373, 168], "900 K": [777, 579, 379, 172]}, "seebeck_coefficient_with_scattering_by_density_of_states_microvolt_per_K": {"300 K": [730, 532, 334, 141], "600 K": [774, 576, 377, 175], "900 K": [784, 585, 386, 181]}, "seebeck_coefficient_by_axis_microvolt_per_K": {"best conducting": {"300 K": [744, 546, 347, 146], "600 K": [769, 571, 372, 166], "900 K": [775, 576, 377, 170]}, "second": {"300 K": [757, 559, 360, 163], "600 K": [786, 588, 388, 184], "900 K": [790, 591, 392, 186]}, "third": {"300 K": [682, 483, 285, 91], "600 K": [738, 539, 340, 140], "900 K": [757, 559, 360, 156]}}, "conductivity_over_relaxation_time_1e18_per_ohm_m_s": {"300 K": [0.0029, 0.029, 0.28, 2.5], "600 K": [0.002, 0.02, 0.2, 1.8], "900 K": [0.0015, 0.015, 0.15, 1.3]}, "conductivity_over_relaxation_time_by_axis_1e18_per_ohm_m_s": {"best conducting": {"300 K": [0.0066, 0.066, 0.66, 6.0], "600 K": [0.0046, 0.046, 0.45, 4.1], "900 K": [0.0034, 0.034, 0.33, 3.0]}, "second": {"300 K": [0.0014, 0.014, 0.14, 1.3], "600 K": [0.0011, 0.011, 0.11, 1.0], "900 K": [0.00088, 0.0088, 0.087, 0.81]}, "third": {"300 K": [0.00054, 0.0053, 0.051, 0.33], "600 K": [0.00025, 0.0025, 0.025, 0.2], "900 K": [0.00017, 0.0017, 0.016, 0.14]}}, "fermi_level_below_the_valence_band_top_eV": {"300 K": [-0.17, -0.11, -0.05, 0.02], "600 K": [-0.39, -0.27, -0.15, -0.02], "900 K": [-0.62, -0.44, -0.26, -0.07]}, "conductivity_mass_in_electron_masses": {"300 K": [9.8, 9.9, 10, 11], "600 K": [14, 14, 14, 16], "900 K": [19, 19, 19, 21]}, "seebeck_mass_in_electron_masses": {"300 K": [6.9, 6.9, 6.8, 5.9], "600 K": [4.3, 4.3, 4.2, 3.6], "900 K": [3.0, 3.0, 3.0, 2.5]}, "highest_power_factor_over_relaxation_time_1e10_W_per_m_K2_s": {"300 K": 5.9, "600 K": 5.2, "900 K": 4.1}, "doping_at_that_power_factor_per_cm3": {"300 K": 6e+20, "600 K": 7e+20, "900 K": 7e+20}, "seebeck_coefficient_at_that_power_factor_microvolt_per_K": {"300 K": 187, "600 K": 197, "900 K": 202}, "gap_of_these_bands_eV": 4.72}, "structure": {"cell": {"a": 5.717, "b": 8.786, "c": 9.808, "alpha": 87.53, "beta": 83.55, "gamma": 81.73}, "sites": [["Cs", "2i", 0.0887, 0.2814, 0.2844], ["B", "2i", 0.1127, 0.1405, 0.7712], ["B", "2i", 0.1391, 0.3148, 0.8521], ["B", "2i", 0.177, 0.3044, 0.6691], ["B", "2i", 0.2571, 0.1292, 0.9183], ["B", "2i", 0.2838, 0.1142, 0.6148], ["B", "2i", 0.3508, 0.9951, 0.7698], ["B", "2i", 0.3819, 0.3851, 0.7531], ["B", "2i", 0.4062, 0.296, 0.9179], ["B", "2i", 0.4655, 0.2757, 0.5813], ["H", "2i", 0.0305, 0.6058, 0.0946], ["H", "2i", 0.0782, 0.9013, 0.2215], ["H", "2i", 0.1806, 0.0809, 1.0268], ["H", "2i", 0.0342, 0.3855, 0.6084], ["H", "2i", 0.199, 0.0683, 0.5213], ["H", "2i", 0.2959, 0.8679, 0.785], ["H", "2i", 0.3385, 0.7318, 0.3821], ["H", "2i", 0.4505, 0.3592, 0.0145], ["H", "2i", 0.4166, 0.5158, 0.7409], ["H", "2i", 0.4303, 0.688, 0.1827], ["H", "2i", 0.4604, 0.3369, 0.4699], ["H", "2i", 0.4401, 0.0028, 0.2321], ["H", "2i", 0.5081, 0.1192, 0.5806], ["H", "2i", 0.482, 0.1473, 0.9281]], "relaxed_in": "r²SCAN", "starting_structure": "a measured one from the Crystallography Open Database"}, "ground_state": {"method": "r²SCAN", "program": "dft", "energy_above_hull_meV_per_atom": 71, "magnetic_order": "none"}, "notes_on_the_results": {"notes": ["The holes are so heavy that they may hop rather than move in bands, which the calculation assumes.", "The bands are r²SCAN's, corrected by a fit to HSE06's own levels at 43 k-points. Near the edges the fit misses a point that is left out of it by about 2 meV, on average.", "The bands have a gap of 4.72 eV, against a gap of 4.06 eV in r²SCAN with spin–orbit coupling.", "Within 0.3 eV of their top, the valence bands have maxima at the zone-boundary point k = (0.5, 0, 0.5) (one valley) and at the zone-boundary point k = (0.5, 0, 0.5) (one valley, 0.03 eV lower). Here k is in the reciprocal axes of the conventional cell. Valleys with a barrier of under 15 meV between them count as one. Where two bands cross, the interpolation can make the crossing look like a valley.", "The sums count the calculated bands' states within 1.2 eV of the band edges, with BoltzTraP2's limit on the Fermi function's argument (fd._FD_XMAX) set to 60. For the second set, our script finds the mean squared velocity at each energy in bins of 0.005 meV, on up to eight randomly shifted k-meshes.", "BoltzTraP2 interpolated the bands from 715 k-points that symmetry leaves distinct, and misses further points near the edges by about 1 meV. The crystal's lattice planes lie up to 9.7 Å apart, so each k-point near a band edge was put on a line of 16 across the zone, at right angles to those planes. As a check, the sums were repeated with lines of half as many, and with a Fourier series that is smoother from one line to the next, each time with other random shifts. That changes the given tables of Seebeck coefficients and conductivities by 2% or less, with a coefficient's size taken as at least 86 μV/K and at most 500.", "The values without an axis are for grains of all orientations side by side. In so low a symmetry the axes are the conductivity's principal ones, which are found anew at each doping and temperature. It can conduct under 5% as well along the third as it does at best, so the coefficient there is of little use."]}, "run_times": {"this_property": ["r²SCAN+SOC single point with band energies, 3 runs (48 atoms, 24 k-points): from 19 s (bands at 6 k-points) to 94 s (bands at 132 k-points) on 16 vCPUs (AMD EPYC), summing to 2.6 min.", "Gaussian-process model of a hybrid's correction to the bands, 3 runs: 1 s each on 4 vCPUs (Intel Xeon), summing to 3 s.", "HSE06+SOC single point with band energies, 2 runs (48 atoms, 8 k-points, light settings): 2.5 min (bands at 21 k-points) and 2.6 min (bands at 16 k-points) on 16 vCPUs (AMD EPYC).", "r²SCAN+SOC single point with band energies, 5 runs (48 atoms, 24 k-points): from 87 s (bands at 118 k-points) to 4.0 min (bands at 119 k-points) on 16 vCPUs (Intel Xeon), summing to 15 min.", "BoltzTraP2, band interpolation and Boltzmann transport, 3 runs (48 atoms, 6 bands): from 14 s (359 irreducible k-points) to 16 s (715 irreducible k-points) on 4 vCPUs (AMD EPYC), summing to 45 s.", "BoltzTraP2, band interpolation and search for valleys (48 atoms, 6 bands, 129 irreducible k-points): 2 s on 4 vCPUs (AMD EPYC).", "Together these used 6.2 vCPU-hours."]}}